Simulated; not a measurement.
{"formula": "La2PtS", "space_group": "R-3m", "property": "relaxed structure and formation energy", "method": {"name": "r²SCAN+rVV10", "program": "our DFT code"}, "notes": ["A learned potential took the relaxation's first steps, and DFT finished it. No distortion of lower symmetry was looked for, except any that an order of spins or orbitals brings, so the crystal may be unstable against one.", "The values with spin–orbit coupling rest on a further run, with no atom moved. All the others leave it out. In our tests on six compounds, our DFT code and VASP differed by 0.01 eV per atom on average in the coupling's effect on the formation energy.", "The hull is built from a list of measured and predicted phases of these elements, in the same method. Most of those were relaxed by a learned potential and then loosely by DFT, which in a few left the potential's cell as it was.", "In our tests the cohesive energies of 22 transition metals missed by 0.4 eV per atom on average, and a compound carries its elements' errors in proportion.", "The states at the Fermi level are averaged over about 0.1 eV.", "The formation energy is relative to double hcp La, fcc Pt and orthorhombic S₈.", "Our list of phases has no other structure of this formula, so none was compared."], "caution": "Some of these results are doubtful; see the notes after them.", "structure": {"cell": {"a": 4.128, "c": 21.772}, "sites": [["La", "6c", 0, 0, 0.2531], ["Pt", "3a", 0, 0, 0], ["S", "3b", 0, 0, 0.5]], "relaxed_in": "r²SCAN+rVV10", "before_relaxation": {"source": "a calculated one from the Alexandria database", "space_group": "R-3m", "cell": {"a": 4.151, "c": 21.85}, "sites": [["La", "6c", 0, 0, 0.2526], ["Pt", "3a", 0, 0, 0], ["S", "3b", 0, 0, 0.5]]}}, "values": {"formation_energy_eV_per_atom": -1.754, "energy_above_hull_meV_per_atom": 98, "cohesive_energy_eV_per_atom": 6.17, "band_gap_eV": 0.0, "states_at_fermi_level_per_eV_per_atom": 0.58, "unenhanced_sommerfeld_coefficient_mJ_per_K2_per_mol_of_atoms": 1.37, "density_g_per_cm3": 7.83, "volume_Å3_per_atom": 26.78, "magnetic_order": "none", "formation_energy_with_spin_orbit_eV_per_atom": -1.738, "band_gap_with_spin_orbit_eV": 0.0, "states_at_fermi_level_with_spin_orbit_per_eV_per_atom": 0.42, "dimensions_of_bonding": 3, "is_polar": false, "nearest_neighbours_Å": {"La–Pt": 2.96, "La–S": 3.04}, "neighbours": {"La": "3 Pt at 2.96 Å and 3 S at 3.04 Å", "Pt": "6 La at 2.96 Å [octahedron]", "S": "6 La at 3.04 Å [SLa₆ octahedron, angles 86 to 94°]"}, "lowest_mixture_of_other_formulas": [{"formula": "LaPt", "space_group": "Cmcm", "share_of_atoms": 0.5, "formation_energy_eV_per_atom": -1.237, "structure_is_from": "the Materials Project"}, {"formula": "LaS", "space_group": "Fm-3m", "share_of_atoms": 0.5, "formation_energy_eV_per_atom": -2.466, "structure_is_from": "the Materials Project"}], "energy_above_that_mixture_meV_per_atom": 98}, "notes_on_the_results": {"notes": ["Through its 3 S, La shares edges with 3 La, and corners with 9 La (La–S–La 86 to 180°). That count leaves out Pt.", "No lower state came from starting with parallel or opposed spins.", "Spin–orbit coupling's change in the states at the Fermi level is so large that it may come from a sharp peak in the density of states, and is then unreliable."], "on_the_method": {"known_error": "On compounds with a large volume per atom in our tests, it missed measured formation enthalpies by 0.06 eV per atom and volumes by 1.7% on average. Its competing phases and elements may have used any of our builds. Put on one zero, their energies agreed within 0.13 meV per atom in nine of ten, but about one magnetic run in fifty ended in another state."}}, "run_times": {"relaxation_and_ground_state": ["The learned potential PET-MAD, first guess at the structure, which DFT may not use (4 atoms): 13 s on 4 vCPUs (AMD EPYC).", "Our DFT code, r²SCAN+rVV10 single point, 9 runs: from 4 s (4 atoms, 338 k-points, light settings) to 14 s (4 atoms, 338 k-points, spin-polarised, light settings) on 4 vCPUs, summing to 77 s.", "Our DFT code, r²SCAN+rVV10 single point, 2 runs (8 atoms, 196 k-points, spin-polarised, light settings): 10 to 13 s each on 16 vCPUs (AMD EPYC).", "Our DFT code, r²SCAN+rVV10 relaxation (4 atoms, 392 k-points, 5 steps): 9 s on 4 vCPUs (AMD EPYC).", "Our DFT code, r²SCAN+rVV10 relaxation (4 atoms, 2,048 k-points, 4 steps): 15 s on 16 vCPUs (AMD EPYC).", "Our DFT code, r²SCAN+rVV10 single point with band energies (4 atoms, 500 k-points, bands at 213 k-points): 6 s on 4 vCPUs (AMD EPYC).", "Our DFT code, r²SCAN+rVV10 single point with density of states (4 atoms, 1,372 k-points): 12 s on 4 vCPUs (AMD EPYC).", "Our DFT code, r²SCAN+rVV10+SOC single point with density of states (4 atoms, 1,372 k-points): 16 s on 16 vCPUs (AMD EPYC).", "Together these used 22 vCPU-minutes."]}}